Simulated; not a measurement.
{"formula": "Ba3In2(PO4)4", "space_group": "P2_1/c", "property": "surface energy and band edges", "of": {"face": "(0 0 1)", "termination": "InO2, with O at 0.13 Å beneath it as cut"}, "method": {"name": "r²SCAN on a slab", "program": "dft"}, "notes": ["The cut parts a slightly buckled plane of atoms, and a face that ends in the whole plane can have very different values.", "The slab is bare and stoichiometric. A learned potential (PET-OMat) chose its cut and starting positions, from which r²SCAN relaxed it, with its middle held.", "The remaining notes are on the crystal's structure and ground state.", "The gap in r²SCAN is typically 20 to 30% too narrow, by our tests."], "caution": "Some of these results are doubtful; see the notes after them.", "values": {"surface_energy_J_per_m2": null, "ionisation_energy_eV": null, "electron_affinity_eV": null}, "structure": {"cell": {"a": 8.781, "b": 9.673, "c": 9.177, "beta": 114.71}, "sites": [["Ba", "2a", 0, 0, 0], ["Ba", "4e", 0.2705, 0.1823, 0.4373], ["In", "4e", 0.2593, 0.6292, 0.2601], ["P", "4e", 0.0432, 0.6308, 0.8623], ["P", "4e", 0.4157, 0.5855, 0.679], ["O", "4e", 0.0356, -0.0085, 0.7193], ["O", "4e", 0.0849, 0.7039, 0.733], ["O", "4e", 0.081, 0.221, 0.6046], ["O", "4e", 0.2019, 0.5918, 0.0118], ["O", "4e", 0.2942, 0.623, 0.5063], ["O", "4e", 0.341, 0.0366, 0.232], ["O", "4e", 0.4068, 0.0554, 0.8098], ["O", "4e", 0.4396, 0.7131, 0.7908]], "relaxed_in": "r²SCAN", "starting_structure": "a calculated one from the Materials Project", "slab": {"atoms": 100, "thickness_A": 16.7, "surface_cell": {"a": 8.78, "b": 9.67, "gamma": 90.0}}}, "ground_state": {"method": "r²SCAN", "program": "dft", "energy_above_hull_meV_per_atom": 0, "magnetic_order": "none"}, "notes_on_the_results": {"notes": ["More than 3.5 Å below the face, neighbouring atoms move 0.8 Å against each other as the slab relaxes, so it may no longer be a piece of this crystal. So its figures are unreliable, and none is given as a value.", "The cut breaks 7.1 Ba–O (2.63 to 2.95 Å), 7.1 In–O (2.15 to 2.18 Å) and 4.7 P–O (1.55 to 1.56 Å) bonds per nm², for the two new faces together."], "on_the_method": {"known_error": "None applies, since it gives no value."}}, "run_times": {"this_property": ["The learned potential PET-OMat, first guess at the structure, which DFT may not use (50 atoms): 26 s on 4 vCPUs (AMD EPYC).", "The learned potential PET-OMat, screening and relaxations of candidate slabs, 4 runs: from 3.2 min (at most 128 atoms, 1 face) to 15 min (at most 200 atoms, 7 faces) on 16 vCPUs, summing to 32 min.", "r²SCAN relaxation in a fixed cell, 5 runs (4 k-points, cell with vacuum): from 59 s (100 atoms, 9 steps) to 2.2 min (150 atoms, 7 steps) on 16 vCPUs (AMD EPYC), summing to 8.2 min.", "r²SCAN single point, 13 runs: from 11 s (50 atoms, 3×3×3 k-mesh) to 12 min (150 atoms, 42 k-points, cell with vacuum) on 16 vCPUs, summing to 27 min.", "r²SCAN single point with band energies, 3 runs: from 12 s (50 atoms, 20 k-points, bands at 1 k-point) to 4.7 min (150 atoms, 9 k-points, bands at 17 k-points, cell with vacuum) on 16 vCPUs (AMD EPYC), summing to 7.5 min.", "r²SCAN single point with band energies (50 atoms, 8 k-points, bands at 1 k-point): 22 s on 4 vCPUs (AMD EPYC).", "HSE06 single point (50 atoms, 8 k-points): 20 s on 32 vCPUs (AMD EPYC).", "HSE06 single point, 2 runs (100 atoms, 4 k-points, cell with vacuum): 2.5 to 3.0 min each on 16 vCPUs (AMD EPYC).", "Together these used 22 vCPU-hours.", "These runs were for 4 cuts of its faces together."]}}